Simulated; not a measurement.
{"material": "GaN with In on 16.7% of the cation sites, as a (0001) film at +1% biaxial strain", "wanted": "its permittivity, stiffness and piezoelectric constants", "series": ["GaN with 8 X on cation sites, in a cell of 48 formula units, as a film at +1% strain: the element X changes", "GaN with n In on cation sites, in a cell of 48 formula units, as a film at +1% strain: the number n changes", "GaN with 8 In on cation sites, in a cell of 48 formula units, as a film: the strain changes"], "method": "Plane-wave PAW DFT in our DFT code, at 0 K, in a neutral periodic cell of 48 formula units, Ga40In8N48, with a smooth cutoff centred at 570 eV (510 in HSE06). Structures were searched with the learned potential PET-MAD, and relaxed on the forces of r²SCAN+rVV10. The cations are in one fixed quasi-random arrangement. The film is a bulk cell with no surfaces, whose plane is held at this strain from the same composition's stress-free wurtzite phase (positive is tensile). Its height is free. Values in r²SCAN, PBEsol and LDA are each relaxed again in that functional, on its own lattice. Gaps are between the last filled and the first empty level on four k-points that include Γ, after a search for lower electronic states, and HSE06's are on the r²SCAN+rVV10 structures. Optical permittivities and Born charges are by perturbation theory, on k-points that our DFT code refines. The ions' harmonic response, the stiffness and the Berry phases are by finite differences on a shifted 2×2×2 k-mesh.", "definitions": "Permittivities are relative and at fixed strain, stiffnesses are at fixed field, and piezoelectric constants are the proper ones. All are those of one domain, with no part from moving walls, hopping defects or a change of phase. Axis 3 is c, from a cation to the anion that it bonds along c, and the tensors are averaged about it. d33f = e33/C33 and e31f = e31 − e33·C13/C33 are a clamped film's, kt² = e33²/(e33² + ε₀·ε33·C33), and the sound speed is the longitudinal one at open circuit. Stiffnesses are the slopes of the stress in the strained state, and C13 is that of σ3. The effective polar frequency is that at which one vibration with all the Born charges' strength would give the ions' part of the permittivity. The shifts are means along axis 3, for a field or a strain along it, and linearity is tested only there. Coordinations are Hoppe's effective ones.", "known_errors": ["Mean errors of r²SCAN+rVV10 against measurements at room temperature, with marks that were set beforehand: undoped wurtzites' stiffness, 5% on 15 values (mark 10%); undoped wurtzites' piezoelectric constants, 17% on 6 values (mark 20%); undoped wurtzites' static permittivity, 8% on 5 values (mark 15%); d33 in wurtzite alloys other than AlScN, 57% on 4 values (mark 30%), which misses; their gain in d33, 37% on 6 changes with doping (mark 50%); wurtzites' optical permittivity, 12% on 11 values (mark 10%) and 37% on 5 changes with doping (mark 50%), which misses.", "For GaN alone, the sizes were off by these amounts: static permittivity +0 to +1% (2 values); stiffness −2 to +5% (5 values); optical permittivity +1% (1 value).", "Most alloys' measured values are films' or resonators', and laboratories differ by up to about half, so that error may not all be the method's. Strained films, GaN's piezoelectric constants and hosts other than AlN, GaN and ZnO weren't checked against measurements.", "Against denser k-meshes, in three alloys, the semilocal permittivities, stiffnesses and e33 moved by 0.2% at most, and the shears' e by under 2%.", "In 8 polar cells VASP, along our DFT code's patterns of shifts, differed on average by 12.6% in the ions' part of ε33, 1.2% in e33 and 0.3% in C33.", "In 12 nitride alloys, the standard deviation between two or three quasi-random arrangements was 0 to 8% in e33, 1 to 12% in d33f and 0 to 5% in ε33."], "phases": {"wurtzite": {"static_permittivity_33": {"r²SCAN+rVV10": 11.36, "r²SCAN": 11.45, "PBEsol": 12.15, "LDA": 11.57}, "static_permittivity_11": {"r²SCAN+rVV10": 10.42, "r²SCAN": 10.51, "PBEsol": 11.13, "LDA": 10.64}, "optical_permittivity_33": {"r²SCAN+rVV10": 5.92, "r²SCAN": 5.92, "PBEsol": 6.54, "LDA": 6.26}, "optical_permittivity_11": {"r²SCAN+rVV10": 5.83, "r²SCAN": 5.82, "PBEsol": 6.41, "LDA": 6.15}, "e33_C_per_m2": {"r²SCAN+rVV10": 1.02, "r²SCAN": 0.95, "PBEsol": 0.96, "LDA": 1.02}, "e31_C_per_m2": {"r²SCAN+rVV10": -0.39, "r²SCAN": -0.35, "PBEsol": -0.37, "LDA": -0.41}, "e15_C_per_m2": {"r²SCAN+rVV10": -0.29, "r²SCAN": -0.25, "PBEsol": -0.27, "LDA": -0.3}, "d33f_pm_per_V": {"r²SCAN+rVV10": 2.98, "r²SCAN": 2.82, "PBEsol": 2.95, "LDA": 2.94}, "e31f_C_per_m2": {"r²SCAN+rVV10": -0.67, "r²SCAN": -0.61, "PBEsol": -0.63, "LDA": -0.69}, "thickness_coupling_kt2_percent": {"r²SCAN+rVV10": 2.9, "r²SCAN": 2.6, "PBEsol": 2.6, "LDA": 2.8}, "C33_GPa": {"r²SCAN+rVV10": 342, "r²SCAN": 338, "PBEsol": 325, "LDA": 348}, "C11_GPa": {"r²SCAN+rVV10": 316, "r²SCAN": 313, "PBEsol": 299, "LDA": 319}, "C12_GPa": {"r²SCAN+rVV10": 118, "r²SCAN": 114, "PBEsol": 110, "LDA": 119}, "C13_GPa": {"r²SCAN+rVV10": 96, "r²SCAN": 92, "PBEsol": 89, "LDA": 97}, "C44_GPa": {"r²SCAN+rVV10": 88, "r²SCAN": 88, "PBEsol": 83, "LDA": 87}, "sound_speed_along_c_km_per_s": {"r²SCAN+rVV10": 7.5, "r²SCAN": 7.48, "PBEsol": 7.32, "LDA": 7.48}, "gap_eV": {"r²SCAN+rVV10": 1.72, "r²SCAN": 1.71, "PBEsol": 1.3, "LDA": 1.5, "HSE06": 2.56}, "lattice_constants_A": {"r²SCAN+rVV10": [3.269, 5.231], "r²SCAN": [3.276, 5.243], "PBEsol": [3.273, 5.243], "LDA": [3.243, 5.197]}, "what_explains_them_in_r²SCAN+rVV10": {"c_over_a": 1.6, "mean_u": 0.38, "least_and_most_buckling_of_a_column_A": [0.46, 0.69], "volume_per_cation_site_A3": 24.2, "density_g_per_cm3": 6.26, "by_element": {"Ga": {"coordination": 4.0, "bond_A": 1.962, "bader_charge_e": 1.66, "born_charge_11_33_e": [2.68, 2.79], "shift_against_N_pm_per_MV_per_cm": 0.24, "shift_against_N_pm_per_percent_of_strain": 0.85}, "In": {"coordination": 4.0, "bond_A": 2.13, "bader_charge_e": 1.57, "born_charge_11_33_e": [2.77, 2.97], "shift_against_N_pm_per_MV_per_cm": 0.32, "shift_against_N_pm_per_percent_of_strain": 1.62}, "N": {"coordination": 3.9, "bond_A": 1.98, "bader_charge_e": -1.64, "born_charge_11_33_e": [-2.69, -2.82]}}, "mean_stress_in_the_plane_GPa": 3.9, "effective_polar_frequency_11_33_per_cm": [522, 502], "ions'_part_of_the_permittivity_33": {"linear": 5.43, "between fields of ±1 MV/cm": 5.44}, "with_the_ions_clamped": {"e33_C_per_m2": -0.82, "C33_GPa": 417}, "ions'_part_of_e33_C_per_m2": {"linear": 1.84, "between strains of ±0.5%": 1.84}}}}, "changes": {"from": "GaN with In on 16.7% of the cation sites, as a (0001) film at 0% biaxial strain", "the wurtzite phase's static permittivity along c": {"r²SCAN+rVV10": 0.16, "r²SCAN": 0.15, "PBEsol": 0.19, "LDA": 0.17, "methods_agree_on_the_sign": "yes"}, "the wurtzite phase's e33, in C/m²": {"r²SCAN+rVV10": 0.13, "r²SCAN": 0.12, "PBEsol": 0.12, "LDA": 0.12, "methods_agree_on_the_sign": "yes"}, "the wurtzite phase's d33 with its plane clamped, in pm/V": {"r²SCAN+rVV10": 0.51, "r²SCAN": 0.5, "PBEsol": 0.52, "LDA": 0.49, "methods_agree_on_the_sign": "yes"}, "the wurtzite phase's thickness coupling kt², in %": {"r²SCAN+rVV10": 0.7, "r²SCAN": 0.7, "PBEsol": 0.7, "LDA": 0.7, "methods_agree_on_the_sign": "yes"}, "the wurtzite phase's C33, in GPa": {"r²SCAN+rVV10": -20, "r²SCAN": -20, "PBEsol": -19, "LDA": -21, "methods_agree_on_the_sign": "yes"}}, "r²SCAN+rVV10_structure_of_the_wurtzite_phase": {"cell_A": [[9.806, 0.0, 0.0], [0.0, 11.323, 0.0], [0.0, 0.0, 10.463]], "fractional_positions": {"Ga": "0.0015 0.0005 0.9996; 0.1646 0.2482 0.9994; 0.9996 0.1635 0.2491; 0.1628 0.4116 0.2473; 0.9961 0.0006 0.4997; 0.1614 0.2499 0.4995; 0.9988 0.1664 0.7495; 0.1610 0.4119 0.7532; 0.0030 0.5017 0.9973; 0.1620 0.7524 0.0009; 0.0019 0.6703 0.2499; 0.1618 0.9203 0.2469; 0.9976 0.5000 0.5037; 0.1587 0.7544 0.5005; 0.9978 0.6671 0.7498; 0.1609 0.9202 0.7532; 0.3301 0.9999 0.0004; 0.4995 0.2499 0.0031; 0.3308 0.1691 0.2467; 0.5019 0.4081 0.2481; 0.5036 0.2468 0.4964; 0.3310 0.1639 0.7524; 0.3303 0.4952 0.0057; 0.4992 0.7511 0.9979; 0.5009 0.9223 0.2510; 0.5062 0.7537 0.5051; 0.5011 0.9195 0.7504; 0.8344 0.2508 0.9964; 0.6687 0.1635 0.2530; 0.6719 0.9990 0.5006; 0.8342 0.2489 0.5034; 0.6687 0.1652 0.7466; 0.8372 0.4175 0.7514; 0.6659 0.5001 0.9978; 0.8391 0.7493 0.9974; 0.8377 0.9181 0.2526; 0.6720 0.4998 0.5051; 0.8355 0.7497 0.5034; 0.6728 0.6704 0.7514; 0.8375 0.9160 0.7472", "In": "0.3315 0.0014 0.4977; 0.5024 0.4102 0.7510; 0.3309 0.6692 0.2462; 0.3311 0.4969 0.4930; 0.3298 0.6707 0.7520; 0.6685 0.0004 0.9983; 0.8369 0.4140 0.2490; 0.6688 0.6702 0.2498", "N": "0.9989 0.0020 0.1872; 0.1626 0.2474 0.1868; 0.9975 0.1651 0.4385; 0.1489 0.4102 0.4333; 0.9989 0.0032 0.6876; 0.1650 0.2473 0.6890; 0.9995 0.1658 0.9373; 0.1653 0.4135 0.9409; 0.0126 0.5085 0.1833; 0.1542 0.7597 0.1854; 0.9984 0.6645 0.4391; 0.1516 0.9142 0.4329; 0.0012 0.5006 0.6918; 0.1510 0.7598 0.6868; 0.0020 0.6654 0.9365; 0.1654 0.9177 0.9408; 0.3315 0.0025 0.1914; 0.5022 0.2432 0.1903; 0.3312 0.1812 0.4329; 0.5165 0.4107 0.4368; 0.3302 0.9981 0.7014; 0.4990 0.2329 0.6823; 0.3330 0.1672 0.9413; 0.4978 0.4161 0.9534; 0.3328 0.4849 0.1940; 0.5007 0.7663 0.1808; 0.3332 0.6825 0.4520; 0.5132 0.9138 0.4374; 0.3197 0.4923 0.6946; 0.5129 0.7569 0.6907; 0.3303 0.6641 0.9584; 0.4877 0.9127 0.9353; 0.6699 0.9995 0.2018; 0.8337 0.2362 0.1832; 0.6705 0.1648 0.4410; 0.8344 0.4152 0.4528; 0.6703 0.9992 0.6910; 0.8339 0.2509 0.6910; 0.6658 0.1797 0.9326; 0.8355 0.4183 0.9409; 0.6557 0.4944 0.1816; 0.8464 0.7575 0.1840; 0.6689 0.6655 0.4532; 0.8347 0.9144 0.4411; 0.6786 0.5063 0.6914; 0.8361 0.7513 0.6902; 0.6682 0.6680 0.9407; 0.8469 0.9110 0.9331"}}, "run_times": ["one phase's search with PET-MAD, and its r²SCAN+rVV10 relaxations in our DFT code, 2 runs (96 atoms): 154 to 179 s each on 4 vCPUs (AMD EPYC).", "one phase's r²SCAN+rVV10 relaxations in our DFT code as a clamped film, with starts and steps from PET-MAD (96 atoms): 475 s on 8 vCPUs (Intel Xeon).", "r²SCAN+rVV10 relaxations and responses to fields and strains, for 1 phase, in our DFT code (96 atoms): 7,956 s on 16 vCPUs (Intel Xeon).", "the phases relaxed again in r²SCAN, in our DFT code, with steps from PET-MAD (96 atoms): 632 s on 8 vCPUs (Intel Xeon).", "r²SCAN relaxations and responses to fields and strains, for 1 phase, in our DFT code (96 atoms): 9,680 s on 16 vCPUs (Intel Xeon).", "the phases relaxed again in PBEsol, in our DFT code, with steps from PET-MAD (96 atoms): 66 s on 8 vCPUs (Intel Xeon).", "PBEsol relaxations and responses to fields and strains, for 1 phase, in our DFT code (96 atoms): 2,232 s on 16 vCPUs (AMD EPYC).", "the phases relaxed again in LDA, in our DFT code, with steps from PET-MAD (96 atoms): 53 s on 8 vCPUs (AMD EPYC).", "LDA relaxations and responses to fields and strains, for 1 phase, in our DFT code (96 atoms): 3,011 s on 16 vCPUs (Intel Xeon).", "HSE06 single points in our DFT code, with a search for lower electronic states (96 atoms): 483 s on 16 vCPUs (Intel Xeon)."]}